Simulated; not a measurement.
{"formula": "CaIn7", "space_group": "Fm-3m", "property": "orbital make-up of the electronic states", "method": {"name": "r²SCAN, with Löwdin's projections of the states", "program": "our DFT code", "known_error": "In our tests on 61 crystals, our DFT code and VASP agreed within 0.05 eV on a centre and 1 point on a share nine times in ten, but another choice of orbitals often changes a share by 10 to 60% of itself, and typically moves a centre by 0.1 eV, or by 0.3 for an early metal's d and 0.7 for a metal's p."}, "notes": ["Our DFT code projects the states on free atoms' orbitals, made orthogonal by Löwdin's method, and our own script averages over energy, so counts and shares are approximate.", "A shell's centre is the mean energy of the middle 80% of its filled states, over all its element's atoms, and its marks are the means around their 10% and 90% points. Its count includes its share of the bonds, so a formally empty shell has one too.", "Energies are from the Fermi level, and states are counted down to −17 eV. A shell may have gaps between its marks, so its centre is a mean and needn't be a level. Weight in a distant band can pull a mark far out, and the centre too.", "Densities of states are of both spins, and are converged to about 5%, except beside narrow peaks and in dips. Those at the Fermi level are averaged over about 0.1 eV, so beside a steep edge they take in its tail.", "The rest of the states lies in shells that aren't named, such as most elements' outer s, or in no orbital, as between the atoms. Most metals' empty p shells aren't projected on, so their neighbours' counts and shares take in part of that weight.", "The empty d shell of Ca is projected on for the shares, and not for the counts.", "The d shell of Ca is wide enough to take in part of the neighbours' states, so its weight at the Fermi level can be too high.", "These states are calculated without spin–orbit coupling, which would split In 5p."], "values": {"filled_shells": {"In 5s": {"electrons_per_atom": 1.3, "centre_eV": -4.69, "lower_mark_eV": -8.2, "upper_mark_eV": -1.1}, "In 5p": {"electrons_per_atom": 1.9, "centre_eV": -3.21, "lower_mark_eV": -7.5, "upper_mark_eV": -0.5}}, "states_at_the_fermi_level_per_eV_per_atom": 0.5, "mean_states_per_eV_per_atom_in_ranges_from_the_fermi_level": {"−1.5 to 0 eV": 0.45, "−0.3 to 0 eV": 0.47, "0 to 0.3 eV": 0.47, "0 to 1.5 eV": 0.5}, "shares_at_the_fermi_level_percent": {"In 5p": 62, "In 5s": 25, "Ca 3d": 10, "the rest": 3}, "states_at_the_fermi_level_per_eV_per_atom_of_its_element": {"Ca 3d": 0.41, "In 5s": 0.14, "In 5p": 0.35}}, "structure": {"cell": {"a": 9.424}, "sites": [["Ca", "4a", 0, 0, 0], ["In", "4b", 0.5, 0.5, 0.5], ["In", "24d", 0, 0.25, 0.25]], "relaxed_in": "r²SCAN", "starting_structure": "a calculated one from the Alexandria database"}, "ground_state": {"method": "r²SCAN", "program": "our DFT code", "energy_above_hull_meV_per_atom": 43, "magnetic_order": "none"}, "notes_on_the_results": {"notes": ["Within 1.5 eV of the Fermi level the density of states, per eV and atom and averaged over about 0.1 eV, is highest (0.70) at +1.35 eV."]}, "run_times": {"this_property": ["Our DFT code, r²SCAN single point with density of states, 2 runs (8 atoms, 7×7×7 k-mesh, 12×12×12 k-mesh for the density of states): 18 to 20 s each on 4 vCPUs (AMD EPYC).", "Of these, the runs added for the analysis of the shells (methods run: r²SCAN) used 80 vCPU-seconds.", "Of these, the runs added for the analysis of the Fermi level (methods run: r²SCAN) used 72 vCPU-seconds.", "A calculation may also rest on runs that weren't added for it."]}}